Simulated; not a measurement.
{"material": "amorphous SiO₂/largely crystalline HfO₂ with an oxide layer of 50% Ca and 50% V", "family": "dipole layers between amorphous silica and largely crystalline hafnia", "design": {"dopant": "V", "codopant": "Ca", "share": 50}, "added_cations_1e14_per_cm2": {"Ca": 3.63, "V": 3.63}, "method": "Learned potentials made this structure. NEP89 quenched the two films, and PET-MAD relaxed them, and then, with every mass set to 25 u, melted the middle of the stack at 5000 K, held it at 3200 K for 4.5 ps, cooled it to 1400 K in 9 ps and then to 100 K, and relaxed it. r²SCAN at 500 eV (PAW, Γ point, dipole correction) then relaxed it for up to 12 steps, towards 0.12 eV/Å. Atoms tagged 0 stayed where the potentials put them, and those tagged 2 moved as one body. The undoped stacks' and crystalline oxides' values were calculated beforehand in the DFT code, with the same PAW files. A threshold shift is the vacuum step of a blank, which is the same stack with a layer of HfO₂, less this stack's.", "check_against_measurements": "This method missed its check: for six elements, differences between mean shifts were 0.32 V off, where 0.25 was allowed and predicting no change gives 0.44. That supports a large change's direction, and not its size. The other quantities are unchecked. No measured shift was compared for Ca. No measured shift was compared for V.", "limits": "There is no silicon channel, gate metal or fixed charge, and the layer was put at the interface by hand. The potentials have no explicit long-range electrostatics. PET-MAD's energies favour large dipoles more than r²SCAN's do, so it probably exaggerates differences between layers. The slab's free faces can set its gap. The melt's height is fixed by an assumed volume for each oxide, which the added thickness mostly repeats.", "note": "This is one small glass. Its step scatters from glass to glass by 0.6 to 1.2 V, depending on the layer, so only the mean of many is a prediction. A state's shares are as the DFT code divides it among the atoms, and another division would give other shares.", "zero_of_the_shifts": "The blank only adds HfO₂ to HfO₂, which should shift nothing, yet its vacuum step lies 0.26 ± 0.05 V from that of the stack with no layer, for an unknown cause. So the zero of these shifts is unsure by about that much, and those from the blank were mostly more negative than the measured ones.", "threshold_shift_of_all_cells_V": {"mean": -0.454, "standard_error": 0.074, "cells": 126, "mean_from_the_stack_with_no_layer": -0.197}, "r2SCAN": {"vacuum_step_hafnia_less_silica_eV": -0.982, "slab_gap_eV": 2.329, "highest_filled_state_shares": {"O": 0.95, "Si": 0.0, "Hf": 0.05, "Ca": 0.0, "V": 0.0}, "lowest_empty_state_shares": {"O": 0.25, "Si": 0.0, "Hf": 0.03, "Ca": 0.01, "V": 0.71}, "threshold_shift_V": -0.369, "largest_force_left_eV_per_angstrom": 0.109, "dopants": {"Ca": {"effective_coordination_number": 5.2, "oxygen_bond_angstrom": 2.353, "share_of_its_oxygens_on_Si": 0.41, "share_of_its_oxygens_on_Hf": 0.35}, "V": {"effective_coordination_number": 3.99, "oxygen_bond_angstrom": 1.737, "share_of_its_oxygens_on_Si": 0.11, "share_of_its_oxygens_on_Hf": 0.61}}, "Si_O_Si_bridges": 44, "oxygens_on_one_Si": 8, "O_O_bonds": 0}, "structure_from_the_learned_potentials": {"cell_angstrom": [10.5, 10.5, 29.0], "elements": "O O O O Si O O Si O Si O Si O O O O O Si Si O O Si Si Si O Si O O O Si O O O Si Si O O O Si O Si O O Si O Si O O Si O O O O O Si O O O O O O Si O Si Si O O O Si O O Si O O Hf O O O O O Hf O Hf Hf O O O Hf Hf O Hf Hf O O Hf Hf O O O O O O O O O Hf O O Hf Hf O O O O O O O Hf O O O Hf Hf Hf O Hf Hf O O O Hf O O O Hf O O O Hf O Hf O Hf O Ca V O V O O O Ca O O O V Ca O O O O O V O Ca O", "tags": "1110101011001110101010100111111101010000011100000000000110011100111100011122121222121121222221111111221212212122121121211121112222122112211121221111111111111111111111", "positions_angstrom": [[2.626, 5.752, 11.502], [8.041, 8.302, 9.674], [9.72, 2.11, 11.904], [5.884, 2.443, 5.438], [0.438, 2.777, 11.039], [0.564, 1.267, 5.353], [7.105, 1.369, 11.966], [8.22, 1.629, 8.238], [8.898, 5.99, 9.25], [3.733, 5.39, 10.379], [4.979, 0.571, 7.203], [3.121, 4.092, 7.62], [6.259, 7.132, 12.853], [0.177, 9.087, 9.66], [9.168, 8.908, 12.051], [8.508, 2.124, 5.198], [8.8, 0.172, 10.302], [9.2, 8.319, 5.815], [1.435, 8.37, 8.933], [8.0, 7.351, 5.209], [5.601, 0.736, 9.89], [5.835, 0.018, 8.456], [1.456, 6.859, 11.2], [1.862, 1.843, 8.715], [3.276, 1.653, 5.569], [4.286, 7.961, 8.919], [8.232, 2.392, 9.693], [3.222, 4.983, 8.934], [10.406, 4.205, 10.521], [9.568, 1.249, 16.091], [6.85, 4.753, 14.133], [1.444, 6.881, 9.568], [7.012, 6.582, 7.486], [9.404, 5.474, 10.71], [3.934, 6.487, 6.108], [2.983, 8.876, 9.291], [9.583, 1.3, 7.435], [5.411, 6.386, 5.413], [4.66, 1.943, 6.388], [0.157, 7.94, 5.166], [6.974, 6.236, 5.885], [1.922, 2.872, 11.756], [3.174, 1.971, 9.669], [8.444, 1.537, 11.054], [1.915, 0.639, 7.623], [9.534, 1.0, 5.831], [1.792, 3.168, 7.752], [2.84, 7.321, 5.248], [8.152, 7.243, 8.446], [7.395, 0.229, 8.05], [2.162, 9.77, 5.362], [4.149, 7.168, 7.549], [7.429, 4.682, 5.566], [3.195, 5.057, 6.333], [1.643, 8.293, 5.745], [4.39, 1.669, 12.01], [4.537, 6.842, 10.152], [9.048, 9.944, 5.564], [7.467, 2.858, 7.48], [8.681, 1.76, 17.42], [8.169, 5.262, 11.72], [5.638, 0.712, 11.524], [4.41, 3.12, 7.477], [1.981, 0.748, 5.978], [3.441, 2.638, 11.136], [0.63, 1.803, 9.743], [5.536, 8.947, 8.72], [10.416, 6.478, 11.567], [7.337, 3.072, 5.872], [9.196, 7.953, 7.418], [1.437, 8.235, 7.342], [9.225, 9.144, 10.472], [1.513, 8.896, 15.253], [10.204, 0.417, 19.497], [2.23, 0.362, 23.406], [0.477, 6.76, 23.83], [6.002, 4.073, 17.638], [2.233, 9.609, 21.822], [1.544, 6.305, 13.988], [5.731, 9.616, 21.819], [9.229, 0.363, 23.404], [5.73, 7.089, 22.019], [9.44, 2.337, 19.258], [5.73, 0.366, 23.403], [9.58, 7.516, 18.14], [3.038, 4.345, 15.1], [5.73, 1.839, 22.013], [6.903, 0.408, 16.752], [7.481, 8.203, 22.302], [7.481, 4.32, 23.776], [5.73, 5.615, 23.407], [0.482, 2.948, 22.304], [3.981, 4.32, 23.779], [1.796, 8.998, 18.092], [5.766, 9.285, 19.553], [10.395, 5.766, 17.792], [2.25, 1.338, 16.167], [4.023, 5.474, 19.485], [1.492, 5.817, 19.092], [1.036, 5.411, 16.247], [0.48, 4.318, 23.776], [9.231, 7.084, 22.01], [0.489, 8.427, 20.242], [7.483, 6.763, 23.829], [7.431, 8.322, 20.242], [7.481, 2.952, 22.302], [2.23, 7.081, 22.016], [1.87, 8.167, 12.004], [3.979, 8.201, 22.306], [9.147, 8.962, 19.414], [7.48, 9.57, 23.777], [0.479, 9.568, 23.773], [7.581, 3.008, 20.004], [2.23, 1.831, 22.015], [3.12, 6.873, 16.856], [3.803, 8.598, 20.184], [3.978, 6.761, 23.834], [5.723, 4.181, 19.734], [9.231, 1.834, 22.015], [8.585, 5.038, 17.253], [4.085, 3.057, 20.174], [2.311, 3.959, 19.539], [3.98, 2.952, 22.304], [4.824, 8.068, 16.186], [2.718, 0.962, 19.049], [3.148, 7.144, 18.846], [2.23, 5.612, 23.408], [5.73, 4.367, 21.821], [3.98, 1.511, 23.83], [3.982, 9.57, 23.779], [1.629, 10.099, 19.85], [7.479, 1.513, 23.828], [9.228, 9.612, 21.819], [6.218, 6.5, 16.371], [3.862, 1.334, 17.452], [9.231, 4.361, 21.818], [0.48, 1.51, 23.834], [0.614, 2.971, 20.242], [1.468, 3.307, 16.268], [0.264, 3.585, 17.966], [9.23, 5.614, 23.402], [7.649, 9.819, 18.298], [0.481, 8.198, 22.301], [2.232, 4.36, 21.823], [5.319, 3.83, 15.356], [2.603, 6.04, 15.17], [8.583, 6.973, 14.073], [1.769, 9.905, 16.495], [5.486, 1.77, 16.239], [6.802, 5.886, 19.181], [2.997, 3.299, 17.699], [0.083, 7.996, 13.51], [0.107, 0.109, 16.644], [4.337, 4.02, 11.011], [5.05, 7.998, 18.195], [6.974, 5.514, 17.546], [7.363, 9.144, 13.502], [6.234, 9.374, 15.637], [10.382, 2.451, 15.411], [8.372, 0.507, 15.278], [3.977, 7.073, 14.575], [3.646, 9.867, 16.542], [7.474, 6.009, 13.228], [5.421, 0.425, 18.48], [4.158, 7.983, 12.404], [5.514, 9.79, 12.232]]}, "structure_after_r2SCAN": {"cell_angstrom": [10.5, 10.5, 29.0], "elements": "O O O O Si O O Si O Si O Si O O O O O Si Si O O Si Si Si O Si O O O Si O O O Si Si O O O Si O Si O O Si O Si O O Si O O O O O Si O O O O O O Si O Si Si O O O Si O O Si O O Hf O O O O O Hf O Hf Hf O O O Hf Hf O Hf Hf O O Hf Hf O O O O O O O O O Hf O O Hf Hf O O O O O O O Hf O O O Hf Hf Hf O Hf Hf O O O Hf O O O Hf O O O Hf O Hf O Hf O Ca V O V O O O Ca O O O V Ca O O O O O V O Ca O", "tags": "1110101011001110101010100111111101010000011100000000000110011100111100011122121222121121222221111111221212212122121121211121112222122112211121221111111111111111111111", "positions_angstrom": [[2.612, 5.705, 11.464], [8.023, 8.277, 9.68], [9.711, 2.091, 11.905], [5.884, 2.443, 5.438], [0.423, 2.728, 11.015], [0.564, 1.267, 5.353], [7.062, 1.355, 11.97], [8.22, 1.629, 8.238], [8.902, 5.966, 9.198], [3.747, 5.363, 10.371], [4.979, 0.571, 7.203], [3.121, 4.092, 7.62], [6.108, 6.918, 12.753], [0.158, 9.054, 9.669], [9.143, 8.766, 12.061], [8.508, 2.124, 5.198], [8.783, 0.119, 10.388], [9.2, 8.319, 5.815], [1.416, 8.338, 8.938], [8.0, 7.351, 5.209], [5.586, 0.73, 9.89], [5.835, 0.018, 8.456], [1.402, 6.768, 11.181], [1.862, 1.843, 8.715], [3.276, 1.653, 5.569], [4.282, 7.95, 8.925], [8.224, 2.342, 9.707], [3.215, 4.971, 8.935], [10.382, 4.126, 10.428], [9.39, 0.73, 15.932], [6.667, 4.454, 13.93], [1.401, 6.841, 9.55], [7.012, 6.582, 7.486], [9.362, 5.375, 10.638], [3.934, 6.487, 6.108], [2.961, 8.83, 9.327], [9.583, 1.3, 7.435], [5.411, 6.386, 5.413], [4.66, 1.943, 6.388], [0.157, 7.94, 5.166], [6.974, 6.236, 5.885], [1.91, 2.85, 11.726], [3.178, 1.956, 9.66], [8.42, 1.505, 11.085], [1.915, 0.639, 7.623], [9.534, 1.0, 5.831], [1.792, 3.168, 7.752], [2.84, 7.321, 5.248], [8.152, 7.243, 8.446], [7.395, 0.229, 8.05], [2.162, 9.77, 5.362], [4.149, 7.168, 7.549], [7.429, 4.682, 5.566], [3.195, 5.057, 6.333], [1.643, 8.293, 5.745], [4.365, 1.636, 12.021], [4.54, 6.818, 10.142], [9.048, 9.944, 5.564], [7.467, 2.858, 7.48], [8.502, 1.222, 17.268], [8.093, 5.118, 11.595], [5.614, 0.671, 11.523], [4.41, 3.12, 7.477], [1.981, 0.748, 5.978], [3.436, 2.614, 11.126], [0.631, 1.741, 9.736], [5.519, 8.95, 8.72], [10.364, 6.353, 11.521], [7.337, 3.072, 5.872], [9.196, 7.953, 7.418], [1.437, 8.235, 7.342], [9.214, 9.089, 10.501], [1.42, 8.392, 15.16], [10.032, -0.132, 19.34], [2.063, -0.229, 23.246], [0.31, 6.17, 23.67], [5.81, 3.552, 17.476], [2.066, 9.018, 21.662], [1.332, 5.872, 13.867], [5.564, 9.025, 21.659], [9.062, -0.228, 23.244], [5.563, 6.498, 21.859], [9.278, 1.791, 19.11], [5.563, -0.225, 23.243], [9.367, 6.971, 17.983], [2.863, 3.875, 14.955], [5.563, 1.248, 21.853], [6.72, -0.068, 16.656], [7.314, 7.612, 22.142], [7.314, 3.729, 23.616], [5.563, 5.024, 23.247], [0.315, 2.357, 22.144], [3.814, 3.728, 23.619], [1.63, 8.483, 17.947], [5.609, 8.756, 19.399], [10.198, 5.225, 17.642], [2.068, 0.843, 16.047], [3.853, 4.939, 19.362], [1.32, 5.284, 18.925], [0.848, 4.925, 16.106], [0.313, 3.727, 23.616], [9.064, 6.493, 21.85], [0.327, 7.874, 20.077], [7.316, 6.172, 23.669], [7.256, 7.756, 20.084], [7.314, 2.362, 22.142], [2.063, 6.49, 21.856], [1.77, 8.047, 12.044], [3.812, 7.61, 22.146], [8.971, 8.415, 19.27], [7.314, 8.979, 23.617], [0.312, 8.977, 23.613], [7.402, 2.443, 19.845], [2.063, 1.24, 21.855], [2.965, 6.35, 16.715], [3.638, 8.036, 20.038], [3.811, 6.17, 23.674], [5.563, 3.64, 19.577], [9.064, 1.243, 21.855], [8.375, 4.529, 17.025], [3.926, 2.5, 20.004], [2.153, 3.45, 19.42], [3.813, 2.361, 22.144], [4.652, 7.584, 16.051], [2.552, 0.395, 18.89], [2.982, 6.597, 18.707], [2.063, 5.021, 23.248], [5.563, 3.776, 21.661], [3.812, 0.92, 23.67], [3.814, 8.979, 23.619], [1.453, 9.562, 19.716], [7.312, 0.922, 23.668], [9.061, 9.021, 21.659], [6.004, 5.979, 16.21], [3.695, 0.855, 17.317], [9.064, 3.77, 21.658], [0.313, 0.918, 23.674], [0.462, 2.402, 20.072], [1.283, 2.818, 16.119], [0.024, 3.073, 17.799], [9.063, 5.023, 23.242], [7.468, 9.32, 18.197], [0.314, 7.607, 22.141], [2.065, 3.769, 21.663], [5.179, 3.355, 15.146], [2.421, 5.581, 15.021], [8.401, 6.69, 14.002], [1.618, 9.423, 16.393], [5.315, 1.286, 16.088], [6.624, 5.344, 19.026], [2.776, 2.797, 17.568], [-0.056, 7.691, 13.513], [-0.074, -0.413, 16.48], [4.344, 3.989, 11.004], [4.879, 7.486, 18.046], [6.783, 4.999, 17.376], [7.27, 8.903, 13.457], [6.059, 8.899, 15.532], [10.202, 1.937, 15.261], [8.187, 0.007, 15.111], [3.775, 6.647, 14.42], [3.493, 9.396, 16.414], [7.306, 5.761, 13.108], [5.259, -0.085, 18.326], [4.049, 7.917, 12.405], [5.471, 9.73, 12.192]]}, "run_times": ["melt and quench of 2 cells with the learned potential PET-MAD, 64 runs (166 atoms): 2,355 to 5,177 s each on 4 vCPUs (AMD EPYC, Intel Xeon).", "r²SCAN relaxation, 128 runs (166 atoms): 123 to 894 s each on 16 vCPUs (AMD EPYC, Intel Xeon).", "HSE06 single point, 4 runs (166 atoms): 862 to 1,132 s each on 16 vCPUs (Intel Xeon)."]}